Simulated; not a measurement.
{"formula": "CsHg5Cl11", "space_group": "C2/m", "property": "phonon spectrum", "method": {"name": "harmonic phonons by finite displacements in r²SCAN+rVV10", "program": "The DFT code for the forces and phonopy 4.13 for the interpolation, with our own scripts for the force constants and sums", "known_error": "In our tests of r²SCAN on insulators without moments, the highest optical frequency at Γ, without any longitudinal shift, was typically 1.3% from the measured one (91 crystals) and the entropy at 298 K 1.2% (62), with nine in ten within about 6 and 4%, but one soft polar mode was 30% too low."}, "notes": ["The force constants are from frozen waves at 6 distinct wavevectors, on a superlattice that is at least 13 Å across.", "The LO–TO splitting is from Born charges and ε∞ found by perturbation theory with r²SCAN.", "The optical frequencies at Γ are without the shift of the longitudinal modes.", "The sums over the modes are given whether or not the crystal survives to each temperature, and leave out anharmonicity and thermal expansion.", "An instability between the calculated wavevectors could be missed, as could a weak one to a uniform strain.", "The Debye temperature is that of a Debye spectrum with the same mean frequency, and can lie far from the usual one, which rests on the sound waves.", "The dispersion's lines are in the reciprocal axes of the conventional cell, and run from Γ up to the wave that doubles the primitive cell. A point with * is interpolated, which is least sure for the lowest branches, and can make a real mode imaginary. At ζ = 0 the longitudinal modes have their shift for that direction.", "Wavevectors q are in the reciprocal axes of the conventional cell. After ≡ comes the shortest equivalent one.", "The values leave out spin–orbit coupling.", "The remaining notes are on the crystal's structure and ground state.", "The gap of a halide in r²SCAN+rVV10 is typically 25 to 35% too narrow, by our tests."], "structure": {"cell": {"a": 11.666, "b": 13.979, "c": 6.624, "beta": 119.34}, "sites": [["Cs", "2a", 0, 0, 0], ["Hg", "2b", 0, 0.5, 0], ["Hg", "8j", 0.186, 0.1706, 0.6863], ["Cl", "2c", 0, 0, 0.5], ["Cl", "4i", 0.3476, 0, 0.6072], ["Cl", "8j", 0.0768, 0.2247, 0.3022], ["Cl", "8j", 0.204, 0.3757, 0.9256]], "relaxed_in": "r²SCAN+rVV10", "starting_structure": "a measured one from the Crystallography Open Database"}, "values": {"has_imaginary_modes": false, "highest_frequency_cm-1": 356, "optical_frequencies_at_gamma_cm-1": [23, 31, 32, 34, 34, 40, 40, 41, 46, 50, 50, 53, 53, 57, 59, 71, 73, 74, 85, 85, 87, 88, 88, 95, 100, 101, 108, 108, 111, 120, 125, 127, 147, 149, 154, 156, 162, 173, 279, 286, 293, 293, 298, 335, 340, 342, 344, 350], "highest_longitudinal_frequency_at_gamma_cm-1": 356, "frequencies_at_zone_boundary_cm-1": {"q = (1/2, 1/2, 0)": [18, 18, 22, 26, 30, 34, 35, 36, 37, 39, 40, 43, 46, 48, 49, 55, 60, 60, 66, 77, 80, 83, 86, 91, 92, 98, 99, 101, 104, 107, 115, 117, 123, 125, 134, 140, 149, 158, 158, 162, 174, 282, 282, 293, 294, 298, 337, 341, 343, 344, 352], "q = (1, 0, 0) ≡ (0, 1, 0)": [23, 24, 26, 27, 29, 30, 30, 34, 35, 36, 43, 44, 47, 47, 53, 55, 59, 62, 63, 74, 76, 85, 88, 91, 91, 91, 97, 109, 112, 113, 114, 118, 120, 127, 136, 139, 141, 152, 165, 167, 174, 281, 285, 291, 295, 298, 334, 341, 342, 346, 351], "q = (1/2, 1/2, 1/2)": [23, 28, 29, 30, 31, 31, 33, 34, 37, 38, 42, 45, 46, 50, 52, 53, 58, 67, 69, 75, 79, 79, 84, 88, 91, 93, 101, 103, 104, 105, 107, 118, 118, 122, 126, 137, 153, 158, 159, 165, 173, 285, 286, 289, 291, 299, 340, 343, 344, 346, 351], "q = (0, 0, 1/2)": [23, 25, 29, 29, 32, 33, 34, 36, 36, 38, 42, 44, 44, 49, 51, 56, 58, 63, 70, 70, 74, 79, 84, 89, 93, 96, 97, 98, 101, 101, 110, 115, 118, 120, 143, 144, 147, 155, 161, 163, 173, 286, 287, 289, 289, 299, 337, 341, 345, 349, 352], "q = (1, 0, 1/2)": [27, 27, 28, 30, 30, 32, 34, 36, 38, 39, 40, 44, 45, 47, 50, 54, 59, 66, 72, 78, 79, 83, 86, 91, 91, 95, 98, 101, 102, 102, 107, 114, 118, 130, 133, 138, 145, 148, 166, 170, 173, 284, 288, 289, 289, 300, 340, 343, 344, 345, 350]}, "dispersion_cm-1": {"(ζ, 0, 0)": {"ζ = 0": [0, 0, 0, 25, 31, 32, 34, 34, 40, 40, 41, 46, 49, 50, 53, 53, 57, 60, 73, 74, 85, 85, 87, 88, 89, 95, 99, 101, 106, 108, 111, 119, 125, 127, 128, 147, 149, 154, 156, 162, 173, 279, 286, 293, 293, 298, 340, 340, 342, 344, 352], "ζ = 1/2*": [17, 18, 26, 27, 28, 30, 35, 36, 37, 38, 41, 44, 46, 48, 51, 54, 59, 61, 69, 75, 78, 84, 88, 88, 91, 93, 100, 104, 105, 108, 114, 118, 124, 128, 133, 142, 144, 153, 163, 164, 174, 281, 283, 292, 295, 298, 337, 342, 343, 344, 352], "ζ = 1": [23, 24, 26, 27, 29, 30, 30, 34, 35, 36, 43, 44, 47, 47, 53, 55, 59, 62, 63, 74, 76, 85, 88, 91, 91, 91, 97, 109, 112, 113, 114, 118, 120, 127, 136, 139, 141, 152, 165, 167, 174, 281, 285, 291, 295, 298, 334, 341, 342, 346, 351]}, "(0, ζ, 0)": {"ζ = 0": [0, 0, 0, 23, 31, 32, 34, 36, 40, 40, 41, 48, 49, 50, 53, 57, 57, 59, 71, 74, 84, 85, 87, 87, 89, 95, 100, 101, 108, 108, 111, 120, 125, 127, 136, 147, 149, 154, 158, 162, 173, 279, 286, 293, 293, 298, 335, 340, 343, 344, 350], "ζ = 1/2*": [12, 15, 23, 26, 28, 33, 33, 36, 36, 39, 41, 44, 48, 52, 52, 52, 59, 61, 67, 73, 81, 85, 86, 89, 92, 97, 101, 101, 107, 108, 116, 117, 122, 123, 137, 142, 146, 157, 159, 164, 173, 280, 285, 292, 294, 298, 334, 341, 343, 345, 351], "ζ = 1": [23, 24, 26, 27, 29, 30, 30, 34, 35, 36, 43, 44, 47, 47, 53, 55, 59, 62, 63, 74, 76, 85, 88, 91, 91, 91, 97, 109, 112, 113, 114, 118, 120, 127, 136, 139, 141, 152, 165, 167, 174, 281, 285, 291, 295, 298, 334, 341, 342, 346, 351]}, "(0, 0, ζ)": {"ζ = 0": [0, 0, 0, 27, 31, 32, 34, 34, 40, 40, 41, 46, 49, 50, 53, 53, 57, 60, 72, 73, 74, 85, 85, 87, 88, 89, 95, 101, 101, 108, 109, 111, 120, 125, 127, 148, 149, 154, 156, 162, 176, 279, 286, 293, 293, 298, 340, 342, 344, 348, 356], "ζ = 1/4*": [15, 16, 26, 27, 29, 30, 31, 35, 39, 41, 42, 44, 47, 50, 53, 54, 57, 68, 70, 71, 74, 79, 83, 89, 89, 95, 95, 100, 101, 104, 110, 115, 117, 119, 135, 145, 150, 156, 158, 163, 174, 284, 284, 290, 294, 299, 338, 342, 343, 348, 355], "ζ = 1/2": [23, 25, 29, 29, 32, 33, 34, 36, 36, 38, 42, 44, 44, 49, 51, 56, 58, 63, 70, 70, 74, 79, 84, 89, 93, 96, 97, 98, 101, 101, 110, 115, 118, 120, 143, 144, 147, 155, 161, 163, 173, 286, 287, 289, 289, 299, 337, 341, 345, 349, 352]}}, "density_of_states": {"bin_width_cm-1": 20, "percent_of_modes": [1, 18, 14, 8, 12, 11, 5, 6, 5, 0, 0, 0, 0, 0, 10, 0, 2, 8]}, "mean_frequency_cm-1": 127, "mean_frequency_by_element_cm-1": {"Cs": 58, "Hg": 67, "Cl": 162}, "debye_temperature_of_the_mean_frequency_K": 245, "widest_gap_cm-1": 102, "branch_groups": [{"branches": 41, "range_cm-1": [0, 177], "kinetic_energy_percent": {"Cl": 59, "Hg": 34}}, {"branches": 5, "range_cm-1": [279, 300], "kinetic_energy_percent": {"Cl": 100}}, {"branches": 5, "range_cm-1": [334, 356], "kinetic_energy_percent": {"Cl": 76, "Hg": 24}}], "zero_point_energy_meV_per_atom": 23.7, "vibrational_free_energy_meV_per_atom": {"50 K": 21, "100 K": 13, "200 K": -18, "298 K": -60, "600 K": -233, "1000 K": -521}, "vibrational_entropy_J_per_K_mol_atoms": {"50 K": 11.0, "100 K": 22.0, "200 K": 36.4, "298 K": 45.7, "600 K": 62.7, "1000 K": 75.3}, "isochoric_heat_capacity_J_per_K_mol_atoms": {"50 K": 13.0, "100 K": 18.6, "200 K": 22.6, "298 K": 23.8, "600 K": 24.6, "1000 K": 24.8}, "isochoric_specific_heat_at_298_K_J_per_g_K": 0.265, "mean_on_site_force_constant_N_per_m": {"Cs": 34, "Hg": 137, "Cl": 74}, "rms_displacement_along_one_axis_at_298_K_Å": {"Cs": 0.182, "Hg": 0.176, "Cl": 0.174}, "rms_displacement_along_one_axis_at_0_K_Å": {"Cs": 0.053, "Hg": 0.047, "Cl": 0.066}, "rms_displacement_by_axis_at_298_K_Å": {"Cs": {"a": 0.198, "b": 0.173, "c": 0.136}, "Hg": {"a": 0.171, "b": 0.193, "c": 0.173}, "Cl": {"a": 0.18, "b": 0.179, "c": 0.17}}}, "ground_state": {"method": "r²SCAN+rVV10", "program": "dft", "energy_above_hull_meV_per_atom": 0, "magnetic_order": "none"}, "notes_on_the_results": {"notes": ["The zone's boundary is listed only where a wave doubles the cell. The softest mode there has 70% of its kinetic energy on Hg, 16% on Cl and 14% on Cs. Hg moves furthest."]}, "run_times": {"this_property": ["r²SCAN+rVV10 single point, 136 runs: from 8 s (17 atoms, 48 k-points) to 49 s (34 atoms, 24 k-points) on 16 vCPUs, summing to 57 min.", "r²SCAN DFPT permittivity and Born charges with their ground state (17 atoms, 24 k-points, further k-points of its own for the field's response): 38 s on 16 vCPUs (AMD EPYC).", "phonopy, phonon spectrum and thermal properties from given force constants (17 atoms): 8 s on 4 vCPUs (Intel Xeon).", "phonopy, phonon density of states from given force constants (17 atoms): 3 s on 4 vCPUs (Intel Xeon).", "phonopy, phonon dispersion from given force constants (17 atoms): 2 s on 4 vCPUs (AMD EPYC).", "Together these used 15 vCPU-hours."]}}